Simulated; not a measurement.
{"formula": "CsHg2InCl8", "space_group": "P-1", "property": "Bader charges", "method": {"name": "r²SCAN+rVV10, with Bader's analysis of the density", "program": "our DFT code", "known_error": "In our tests on over 100 crystals, our DFT code's and VASP's mean charges of an element differed by 0.01 e in the median, and by about 0.3 e at most, in perchlorates, where our DFT code's match a calculation with all the electrons."}, "notes": ["Sites are numbered by element in the order of the structure's list, and are given only where an element's atoms differ by 0.05 e or more.", "A Bader charge is not an oxidation state: in a salt it's usually smaller, and in an alloy it also counts how the atoms share the space.", "Our own script averages the atoms' charges, and gives any maximum of the density on a bond between two like atoms of a non-metal or metalloid to those atoms.", "The values leave out spin–orbit coupling.", "The remaining notes are on the crystal's structure and ground state.", "The gap of a halide in r²SCAN+rVV10 is typically 25 to 35% too narrow, by our tests."], "values": {"mean_charges_e": {"Cs": 0.89, "Hg": 0.91, "In": 1.73, "Cl": -0.56}, "charges_of_unlike_sites_e": {"Cl1": -0.64, "Cl2": -0.64, "Cl3": -0.47, "Cl4": -0.47}, "mean_basin_volumes_Å3": {"Cs": 38.8, "Hg": 24.2, "In": 13.7, "Cl": 30.4}}, "structure": {"cell": {"a": 6.41, "b": 6.777, "c": 8.669, "alpha": 108.67, "beta": 95.71, "gamma": 99.11}, "sites": [["Cs", "1a", 0, 0, 0], ["Hg", "2i", 0.4605, 0.3138, 0.7592], ["In", "1g", 0, 0.5, 0.5], ["Cl", "2i", 0.094, 0.5572, 0.2375], ["Cl", "2i", 0.2399, 0.8382, 0.6605], ["Cl", "2i", 0.306, 0.2816, 0.4909], ["Cl", "2i", 0.4595, 0.7395, -0.0134]], "relaxed_in": "r²SCAN+rVV10", "starting_structure": "a calculated one from the Alexandria database"}, "ground_state": {"method": "r²SCAN+rVV10", "program": "our DFT code", "energy_above_hull_meV_per_atom": 63, "magnetic_order": "none"}, "run_times": {"this_property": ["Our DFT code, r²SCAN+rVV10 single point with Bader charges (12 atoms, 120 k-points): 28 s on 16 vCPUs (Intel Xeon)."]}}